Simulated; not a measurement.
{"formula": "LaAlO3", "space_group": "R-3c", "property": "relaxed structure and ground state", "method": {"name": "BEEF-vdW", "program": "VASP 6.6.1", "in_general": "The crystal is relaxed with density functional theory in VASP, a plane-wave PAW code, using BEEF-vdW, a nonlocal van der Waals functional that was trained on molecules, solids and surfaces, with spin. DFT starts from a learned potential's guess (PET-MAD or PET-OMat) where that lies near the starting structure, and from the starting structure too where the guess goes far. A few collinear magnetic orders are tried wherever a moment survives, and the relaxation keeps the starting symmetry unless such an order lowers it. All this is at 0 K, for perfectly ordered crystals, without zero-point energy, spin–orbit coupling or a Hubbard U. VASP gives the energies, forces and stresses, and our own optimiser moves the atoms and the cell, with the stress corrected for the finite cutoff."}, "structure": {"cell": {"a": 5.424, "c": 13.234}, "sites": [["La", "6a", 0, 0, 0.25], ["Al", "6b", 0, 0, 0], ["O", "18e", 0.4637, 0, 0.25]], "relaxed_in": "BEEF-vdW", "starting_structure": "a measured one from the Crystallography Open Database", "before_relaxation": {"space_group": "R-3c", "cell": {"a": 5.36, "c": 13.086}, "sites": [["La", "6a", 0, 0, 0.25], ["Al", "6b", 0, 0, 0], ["O", "18e", 0.4719, 0, 0.25]]}}, "values": {"volume_Å3_per_atom": 11.24, "density_g_per_cm3": 6.32, "formation_energy_eV_per_atom": -3.33, "band_gap_eV": 3.99, "least_direct_gap_eV": 4.07, "magnetic_order": "none"}, "measured": ["Measured at an unlisted temperature: a = 5.360 Å and c = 13.086 Å (Journal of Physics: Condensed Matter 12, 349, 2000; COD 1521190). The relaxed volume is 3.6% larger. In the measured cell, the relaxed fractional coordinates put every atom within 0.05 Å of its measured place."], "notes_on_the_results": {"notes": ["Relaxed LaAlO₃: space group R-3c, 10 atoms in the primitive cell, 11.24 Å³ per atom, 6.32 g/cm³", "Neighbours: La has 12 O (3 at 2.52, 6 at 2.71 and 3 at 2.91 Å) [LaO₁₂ cuboctahedron]. Al has 6 O at 1.93 Å [AlO₆ octahedron]. O has 2 Al at 1.93 Å (168° apart) and 4 La (1 at 2.52, 2 at 2.71 and 1 at 2.91 Å). The shortest La–Al distance is 3.31 Å, La–La 3.83 Å and Al–Al 3.83 Å.", "Formation energy: −3.330 eV per atom, from double hcp La (space group P6_3/mmc), fcc Al (space group Fm-3m) and O₂ molecules.", "Magnetism: no moments survive from a start with parallel spins.", "Band gap (BEEF-vdW): 3.99 eV, indirect, from the zone-boundary point k = (0, 0.5, 1) to Γ. The least direct gap is 4.07 eV, at Γ. Here k is in the reciprocal axes of the conventional cell."]}, "run_times": {"this_calculation": ["VASP, BEEF-vdW single point, 2 runs (10 atoms): 72 s (6×6×6 k-mesh) and 74 s (50 k-points, spin-polarised, light settings) on 16 vCPUs (AMD EPYC).", "The learned potential PET-OMat, finite-difference Hessian to precondition DFT's relaxation (10 atoms): 7 s on 4 vCPUs (AMD EPYC).", "VASP, BEEF-vdW relaxation (10 atoms, 50 k-points, 8 steps): 4.5 min on 16 vCPUs (AMD EPYC).", "VASP, BEEF-vdW single point with band energies (10 atoms, 108 k-points, bands at 73 k-points): 95 s on 16 vCPUs (AMD EPYC).", "Together these used 2.3 vCPU-hours."]}}